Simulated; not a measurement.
{"formula": "Cd2Sn2AsP3", "space_group": "C2", "property": "point defect", "of": {"defect": "As vacancy"}, "method": {"name": "DD-RSH-CAM supercell at one k-point, with the atoms held where r²SCAN+rVV10 left them after a search in PBEsol, and corrected for its size", "program": "VASP 6.6.1, with our DFT code for the band gap and the permittivities, and pydefect 0.10.1 for the correction", "known_error": "Seven anion vacancies' levels were 0.2 eV from measured ones on average."}, "notes": ["Charges from +3 to −1 were calculated, in a supercell of 48 atoms whose images lie 11.1 Å apart. There, at one mean-value k-point, away from Γ, VASP relaxed twelve defect structures with PBEsol, and then, with r²SCAN+rVV10, the best at each charge that the defect held. A relaxation stops, often at its first step in the second functional, once it is predicted to gain under 4 meV more in the first or 8 meV in the second, and that gain is counted. One that runs out of steps may have up to 50 meV left. The size correction (after Kumagai and Oba) uses a static permittivity of 13.9 to 14.3 by axis."], "caution": "The crystal's structure or ground state is in some doubt; see the notes after the results.", "structure": {"cell": {"a": 13.079, "b": 5.939, "c": 5.977, "beta": 116.97}, "sites": [["Cd", "4c", 0.1297, 0, 0.8697], ["Sn", "4c", 0.1256, 0.511, 0.3785], ["As", "2a", 0, 0.2561, 0], ["P", "2b", 0, 0.751, 0.5], ["P", "4c", 0.2505, 0.2596, 0.7409]], "relaxed_in": "r²SCAN+rVV10", "starting_structure": "a calculated one from the Open Quantum Materials Database"}, "values": {"host_band_gap_eV": 1.0, "stable_charges": [1, 0, -1], "transition_levels": [{"charges": "+1/0", "above_valence_band_eV": 0.4, "below_conduction_band_eV": 0.6}, {"charges": "0/-1", "above_valence_band_eV": 0.64, "below_conduction_band_eV": 0.36}]}, "ground_state": {"method": "r²SCAN+rVV10", "program": "our DFT code", "energy_above_hull_meV_per_atom": 2, "magnetic_order": "none"}, "notes_on_the_results": {"notes": ["VASP then ran DD-RSH-CAM on three of the defect's structures and on the perfect cell, with the atoms held. Those are the states that were stable in r²SCAN or might become so, and the hybrid hasn't tested any other charge. The valence-band top is the perfect cell's highest level, moved by r²SCAN's step from its k-point to the true top, and the gap of 1.0 eV is DD-RSH-CAM's by our DFT code. These values leave out spin–orbit coupling, which narrows the ground state's gap by 0.02 eV. DD-RSH-CAM's share of exact exchange falls from 100% at short range to 9% at long range, which is the inverse of the crystal's electronic permittivity, and is half way between at 0.4 Å.", "As the Fermi level rises through the gap, the defect's charge goes from +1 to 0, then −1. (+1/0) lies 0.40 eV above the valence-band top and 0.60 eV below the conduction-band bottom. (0/−1) lies 0.64 eV above the valence-band top and 0.36 eV below the conduction-band bottom.", "Counting from the valence-band top, the study from r²SCAN+rVV10's energies, in HSE06's gap of 1.0 eV, has (0/−1) at 0.60 eV. That puts (0/−1) 0.36 eV below HSE06's conduction-band bottom.", "At a charge of +1, its 2 nearest Sn (at first 2.60 Å away) move about 0.35 Å inwards, and its 2 nearest Cd (at first 2.64 Å away) move about 0.3 Å outwards. At a charge of 0, with one unpaired electron and 46% of the atoms' spin on two Sn, its 2 nearest Sn (at first 2.60 Å away) move about 0.45 Å inwards, and its 2 nearest Cd (at first 2.64 Å away) move about 0.2 Å outwards. At a charge of −1, its 2 nearest Sn (at first 2.60 Å away) move about 0.45 Å inwards, and its 2 nearest Cd (at first 2.64 Å away) move about 0.05 Å outwards.", "The remaining notes are on the crystal's structure and ground state.", "At its size, the gap in r²SCAN+rVV10 is typically 20 to 40% too narrow, by our tests, and can be under half the real one."]}, "run_times": {"this_property": ["Our DFT code, r²SCAN DFPT permittivity and Born charges with their ground state (8 atoms, 200 k-points, further k-points of its own for the field's response): 2.1 min on 16 vCPUs (AMD EPYC).", "Our DFT code, RPA@r²SCAN dielectric matrix at one q-point with its ground state (8 atoms, 4 k-points, 863 empty bands, 150 eV screening cutoff): 13 s on 16 vCPUs (AMD EPYC).", "Our DFT code, DD-RSH-CAM single point (8 atoms, 75 k-points): 55 s on 16 vCPUs (AMD EPYC).", "Our DFT code, r²SCAN single point, 2 runs (8 atoms): 12 s (48 k-points) and 27 s (200 k-points) on 4 vCPUs.", "Our DFT code, r²SCAN single point with band energies, 2 runs (8 atoms, 128 k-points): 17 s (bands at 5 k-points) and 34 s (bands at 194 k-points) on 4 vCPUs (Intel Xeon 6975P-C).", "Our DFT code, HSE06 single point (8 atoms, 75 k-points): 68 s on 16 vCPUs (AMD EPYC).", "Our DFT code, r²SCAN single point with band energies (8 atoms, 5×5×5 k-mesh, bands at 4 k-points): 10 s on 4 vCPUs (Intel Xeon 6975P-C).", "Our DFT code, r²SCAN DFPT Γ-point phonons, permittivity and Born charges with their ground state (8 atoms, 200 k-points, further k-points of its own for the field's response): 20 min on 4 vCPUs (Intel Xeon Platinum 8259CL).", "pydefect, finite-size charge corrections, 13 runs: 2 to 4 s each on 4 vCPUs (AMD EPYC), summing to 47 s.", "Its runs, timed or not, include those on the perfect crystal, and the semilocal search for the defect's structures."]}}